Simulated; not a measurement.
{"formula": "NaIF6", "space_group": "R-3", "property": "relaxed structure and formation energy", "method": {"name": "r²SCAN", "program": "our DFT code", "known_error": "On oxides and halides in our tests, it missed measured formation enthalpies by 0.07 eV per atom and volumes by 1% on average. Its competing phases and elements may have used any of our builds. Put on one zero, their energies agreed within 0.13 meV per atom in nine of ten, but about one magnetic run in fifty ended in another state."}, "notes": ["The values with spin–orbit coupling rest on a further run, with no atom moved. All the others leave it out. In our tests on six compounds, our DFT code and VASP differed by 0.01 eV per atom on average in the coupling's effect on the formation energy.", "The hull is built from a list of measured and predicted phases of these elements, in the same method. Most of those were relaxed by a learned potential and then loosely by DFT, which in a few left the potential's cell as it was.", "The formation energy is relative to bcc Na, solid I₂ and F₂ molecules.", "The gap of a halide in r²SCAN is typically 25 to 35% too narrow, by our tests.", "With spin–orbit coupling a gap in r²SCAN is usually too narrow, so it needn't be nearer the real one than the gap without."], "structure": {"cell": {"a": 5.365, "c": 15.342}, "sites": [["Na", "3a", 0, 0, 0], ["I", "3b", 0, 0, 0.5], ["F", "18f", 0.0226, 0.3739, 0.2426]], "relaxed_in": "r²SCAN", "before_relaxation": {"source": "a calculated one, made by putting other elements into a structure from the Materials Project or the Crystallography Open Database and relaxing it with the learned potential PET-OMat", "space_group": "R-3", "cell": {"a": 5.657, "c": 15.566}, "sites": [["Na", "3a", 0, 0, 0], ["I", "3b", 0, 0, 0.5], ["F", "18f", 0.0244, 0.4019, 0.2417]]}}, "values": {"formation_energy_eV_per_atom": -1.971, "energy_above_hull_meV_per_atom": 31, "cohesive_energy_eV_per_atom": 2.92, "band_gap_eV": 4.57, "gap_is_direct": false, "least_direct_gap_eV": 4.6, "density_g_per_cm3": 3.44, "volume_Å3_per_atom": 15.94, "magnetic_order": "none", "formation_energy_with_spin_orbit_eV_per_atom": -1.958, "band_gap_with_spin_orbit_eV": 4.12, "least_direct_gap_with_spin_orbit_eV": 4.16, "dimensions_of_bonding": 3, "is_polar": false, "nearest_neighbours_Å": {"I–F": 2.0, "Na–F": 2.28}, "neighbours": {"Na": "6 F at 2.28 Å [NaF₆ octahedron, angles 87 to 93°]", "I": "6 F at 2.00 Å [IF₆ octahedron]", "F": "1 I at 2.00 Å and 1 Na at 2.28 Å"}, "lowest_mixture_of_other_formulas": [{"formula": "IF5", "space_group": "C2/c", "share_of_atoms": 0.75, "formation_energy_eV_per_atom": -1.686, "structure_is_from": "the Materials Project"}, {"formula": "NaF", "space_group": "Fm-3m", "share_of_atoms": 0.25, "formation_energy_eV_per_atom": -2.951, "structure_is_from": "the Materials Project"}], "energy_above_that_mixture_meV_per_atom": 31}, "notes_on_the_results": {"notes": ["DFT reaches this structure both by itself and after a learned potential has taken the relaxation's first steps. No distortion of lower symmetry was looked for, except any that an order of spins or orbitals brings, so the crystal may be unstable against one.", "Through its 6 F, Na shares corners with 6 I. Through its 6 F, I shares corners with 6 Na.", "Another structure of this formula, one from Alexandria in space group P-31c, lies 3 meV per atom above the crystal, which counts as a tie, and its volume is about 5% larger.", "No moments survive from a start with parallel spins.", "The band gap is indirect, from a point near k = (0.22, 0.19, 1.44) to the zone-boundary point k = (0, 0, 1.5). The least direct gap lies at the zone-boundary point k = (0, 0, 1.5). Here k is in the reciprocal axes of the conventional cell."]}, "run_times": {"relaxation_and_ground_state": ["Our DFT code, r²SCAN single point, 4 runs (8 atoms): from 5 s (4×4×4 k-mesh) to 11 s (7×7×7 k-mesh) on 4 vCPUs (Intel Xeon), summing to 35 s.", "Our DFT code, r²SCAN relaxation, 2 runs (8 atoms): 15 s (50 k-points, 8 steps) and 16 s (81 k-points, 7 steps) on 4 vCPUs (Intel Xeon).", "Our DFT code, r²SCAN single point with band energies, 2 runs (8 atoms, 81 k-points): 11 s (bands at 90 k-points) and 11 s (bands at 71 k-points) on 4 vCPUs (Intel Xeon).", "Our DFT code, r²SCAN+SOC single point with band energies (8 atoms, 4×4×4 k-mesh, bands at 11 k-points): 11 s on 4 vCPUs (Intel Xeon).", "Our DFT code, r²SCAN+SOC single point with band energies (8 atoms, 4×4×4 k-mesh, with a search for the band edges over many further k-points): 4 s on 16 vCPUs (AMD EPYC).", "Together these used 7.7 vCPU-minutes."]}}